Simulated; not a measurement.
{"formula": "Rb5Li6B11O22", "space_group": "C2", "property": "relaxed structure and ground state", "method": {"name": "LDA", "program": "dft", "in_general": "The crystal is relaxed with density functional theory in a plane-wave PAW code, using LDA, the local density approximation, with spin. DFT starts from a learned potential's guess (PET-MAD or PET-OMat) where that lies near the starting structure, and from the starting structure too where the guess goes far. A few collinear magnetic orders are tried wherever a moment survives, and the relaxation keeps the starting symmetry unless such an order lowers it. All this is at 0 K, for perfectly ordered crystals, without zero-point energy, spin–orbit coupling, a Hubbard U or long-range dispersion forces.", "caveats": ["Its PAW files were made for PBE, and in tests two programs' LDA formation energies typically differed by 0.01 eV per atom, and by 0.02 in oxides."]}, "values": {"volume_Å3_per_atom": 11.71, "density_g_per_cm3": 3.03, "formation_energy_eV_per_atom": -2.611, "band_gap_eV": 4.47, "least_direct_gap_eV": 4.61, "magnetic_order": "none"}, "structure": {"cell": {"a": 11.408, "b": 7.053, "c": 13.367, "beta": 106.56}, "sites": [["Rb", "2a", 0, 0, 0], ["Rb", "4c", 0.1857, 0.1393, 0.7885], ["Rb", "4c", 0.2033, 0.3234, 0.4114], ["Li", "4c", 0.0753, 0.5275, 0.596], ["Li", "4c", 0.2117, 0.2984, 0.0449], ["Li", "4c", 0.2192, 0.6729, 0.7696], ["B", "2b", 0, 0.1527, 0.5], ["B", "4c", 0.0059, 0.8593, 0.4079], ["B", "4c", 0.008, 0.7129, 0.7686], ["B", "4c", 0.0507, 0.4058, 0.1644], ["B", "4c", 0.1445, 0.5487, 0.9277], ["B", "4c", 0.1627, 0.9091, 0.3137], ["O", "2b", 0, 0.3422, 0.5], ["O", "2b", 0, 0.7507, 0.5], ["O", "4c", 0.0481, 0.0486, 0.5908], ["O", "4c", 0.0567, 0.5291, 0.2456], ["O", "4c", 0.0632, 0.3962, 0.9136], ["O", "4c", 0.061, 0.753, 0.6841], ["O", "4c", 0.0775, 0.8571, 0.2208], ["O", "4c", 0.1132, 0.7054, 0.8637], ["O", "4c", 0.1326, 0.8866, 0.4059], ["O", "4c", 0.1441, 0.2995, 0.1588], ["O", "4c", 0.2282, 0.4778, 0.6851], ["O", "4c", 0.2488, 0.0433, -0.0005]], "relaxed_in": "LDA", "starting_structure": "a measured one from the Crystallography Open Database", "before_relaxation": {"space_group": "C2", "cell": {"a": 11.625, "b": 7.101, "c": 13.744, "beta": 106.87}, "sites": [["Rb", "2a", 0, 0, 0], ["Rb", "4c", 0.1758, 0.1466, 0.7871], ["Rb", "4c", 0.2034, 0.3501, 0.4114], ["Li", "4c", 0.0799, 0.5226, 0.5963], ["Li", "4c", 0.2077, 0.3151, 0.0458], ["Li", "4c", 0.2266, 0.6755, 0.7673], ["B", "2b", 0, 0.1541, 0.5], ["B", "4c", 0.0058, 0.8561, 0.4099], ["B", "4c", 0.0134, 0.7168, 0.7655], ["B", "4c", 0.048, 0.4195, 0.1646], ["B", "4c", 0.1471, 0.5635, 0.9269], ["B", "4c", 0.1573, 0.9113, 0.3168], ["O", "2b", 0, 0.3392, 0.5], ["O", "2b", 0, 0.7504, 0.5], ["O", "4c", 0.0457, 0.0479, 0.5894], ["O", "4c", 0.0498, 0.5354, 0.2453], ["O", "4c", 0.0629, 0.416, 0.9139], ["O", "4c", 0.0642, 0.7543, 0.6813], ["O", "4c", 0.0698, 0.8657, 0.225], ["O", "4c", 0.1184, 0.7156, 0.8587], ["O", "4c", 0.1306, 0.8768, 0.4061], ["O", "4c", 0.14, 0.3174, 0.1591], ["O", "4c", 0.2362, 0.4804, 0.6836], ["O", "4c", 0.2495, 0.0596, 0.0011]]}}, "measured": ["Measured at 153 K: a = 11.625 Å, b = 7.101 Å, c = 13.744 Å and β = 106.87° (Yang et al., Crystal Growth & Design, 2011; COD 4500907). The relaxed volume is 5.0% smaller. In the measured cell, the relaxed fractional coordinates put every atom within 0.15 Å of its measured place. One Rb atom's 2 nearest B in the measured crystal lie at a mean of 3.31 Å, and in the relaxed one the same atoms lie at a mean of 3.16 Å. Either the calculation or the measurement may be at fault, since published coordinates are often much less sure than the cell."], "notes_on_the_results": {"notes": ["Relaxed Rb₅Li₆B₁₁O₂₂: space group C2, 44 atoms in the primitive cell, 11.71 Å³ per atom, 3.03 g/cm³", "Neighbours: Rb1 has 10 O at 2.86 to 3.26 Å and 2 Li at 3.13 Å. Rb2 has 10 O at 2.74 to 3.57 Å and 3 Li (1 at 3.26, 1 at 3.33 and 1 at 3.54 Å) [2 more O at 3.83 to 3.94 Å]. Rb3 has 9 O at 2.66 to 3.33 Å and 1 Li at 3.00 Å [1 more O at 3.45 Å]. Li1 has 4 O at 1.84 to 2.06 Å [LiO₄, with angles of 71 to 149°]. Li2 has 5 O at 1.89 to 2.18 Å. Li3 has 4 O at 1.80 to 1.99 Å [LiO₄, with angles of 73 to 133°]. B1, B4, B5 and B6 have 3 O at 1.32 to 1.42 Å. B2 and B3 have 4 O at 1.44 to 1.48 Å. O1, O10, O11 and O12 have 1 B at 1.32 to 1.34 Å, 2 Li at 1.80 to 1.98 Å and 2 Rb at 2.79 to 3.11 Å. O2 and O6 have 2 B at 1.45 to 1.47 Å (117 to 122° apart) and 2 Li at 1.92 to 2.06 Å. O3, O4 and O9 have 2 B at 1.38 to 1.48 Å (115 to 123° apart) and 2 Rb (1 at 2.66 to 2.77 and 1 at 3.18 to 3.26 Å). O5 has 2 B at 1.40 and 1.42 Å (120° apart), 1 Li at 2.18 Å and 2 Rb at 3.06 and 3.18 Å. O7 has 2 B at 1.39 and 1.44 Å (115° apart) and 3 Rb (1 at 3.00, 1 at 3.14 and 1 at 3.57 Å). O8 has 2 B at 1.38 and 1.48 Å (124° apart), 2 Li at 1.99 and 2.13 Å and 1 Rb at 3.26 Å. The shortest Li–B distance is 2.34 Å, Li–Li 2.54 Å, Rb–B 3.13 Å and Rb–Rb 3.95 Å.", "Formation energy: −2.611 eV per atom, from bcc Rb (space group Im-3m), bcc Li (space group Im-3m), α-rhombohedral B (space group R-3m) and O₂ molecules.", "Magnetism: no moments survive from a start with parallel spins.", "Band gap (LDA): 4.47 eV, indirect, from a point near k = (0, 0.67, 0) to Γ. The least direct gap is 4.61 eV, at Γ. Here k is in the reciprocal axes of the conventional cell."]}, "run_times": {"this_calculation": ["The learned potential PET-MAD, first guess at the structure, which DFT may not use (44 atoms): 37 s on 4 vCPUs (Intel Xeon).", "LDA single point, 2 runs (44 atoms): 11 s (24 k-points, spin-polarised) and 16 s (72 k-points) on 16 vCPUs (AMD EPYC).", "LDA relaxation (44 atoms, 24 k-points, 8 steps): 12 s on 16 vCPUs (AMD EPYC).", "LDA single point with band energies, 2 runs (44 atoms, 24 k-points): 10 s (bands at 14 k-points) and 23 s (bands at 51 k-points) on 16 vCPUs (AMD EPYC).", "Together these used 22 vCPU-minutes."]}}